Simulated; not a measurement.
{"formula": "LiCaSi2", "space_group": "Pnma", "property": "optical response and colour of a metal", "method": {"name": "r²SCAN", "program": "dft", "known_error": "In our tests on 21 metals, its reflectance near 633 nm missed the measured one by 4 percentage points in the median, but by 19 to 28 in copper, TiN and AuAl₂, and in an earlier test by 38 in VN."}, "notes": ["The spectrum is that of independent particles, without local fields or spin–orbit coupling. The free electrons' damping isn't calculated, but taken as 0.1 eV. The transitions between bands are smeared by 0.1 eV, and their lifetimes, which would smooth peaks and dips, are left out.", "A reflectance is a flat surface's at normal incidence, and the colour is that of its mirror reflection in daylight. They and ε are means over polarisations. The film is free-standing and has that mean ε, and the sunlight is AM1.5G. The sphere is far smaller than the wavelength, and a value for a range is a mean over photon energy.", "The lowest plasmon is taken as the first energy at which ε₁ rises through zero with an ε₂ under 2, or under 5 if that zero is sharp. The strongest peak of energy loss can lie far higher. Over 8 eV ε₁ often grazes zero, so the plasmon can be many eV wide, and another zero could have counted. Its energy hasn't been tested against measurement."], "values": {"unscreened_plasma_energy_of_free_electrons_eV": 2.86, "least_unscreened_plasma_energy_over_polarisations_eV": 2.07, "polarisation_of_plasmon_and_onset": "along b", "lowest_plasmon_eV": 13.72, "interband_onset_eV": null, "reflectance_percent": {"450 nm": 37, "550 nm": 37, "633 nm": 32, "650 nm": 32}, "permittivity_at_633_nm": {"ε1": 7.9, "ε2": 7.3}, "interband_ε2": {"0.5 eV": 22, "0.75 eV": 16, "1 eV": 10, "1.25 eV": 6.9, "1.5 eV": 8.6, "2 eV": 7.2, "3 eV": 12, "5 eV": 8.5}, "colour_CIELAB": {"L*": 66, "a*": -4, "b*": -2, "C*": 4}, "sunlight_absorbed_by_an_opaque_piece_percent": 61, "daylight_through_a_10_nm_film_percent": 40, "width_of_hyperbolic_range_eV": 0.0, "absorption_of_a_small_sphere_in_water_um2_per_um3": {"400 to 700 nm": 11, "700 to 1350 nm": 8.2}, "mean_interband_ε2_from_800_to_2500_nm": 12}, "structure": {"cell": {"a": 7.953, "b": 3.802, "c": 10.638}, "sites": [["Li", "4c", 0.0011, 0.25, 0.1119], ["Ca", "4c", 0.3671, 0.25, 0.8641], ["Si", "4c", 0.2688, 0.25, 0.5685], ["Si", "4c", 0.3328, 0.25, 0.1734]], "relaxed_in": "r²SCAN", "starting_structure": "a measured one from the Crystallography Open Database"}, "ground_state": {"method": "r²SCAN", "program": "dft", "energy_above_hull_meV_per_atom": 0, "magnetic_order": "none"}, "notes_on_the_results": {"notes": ["The free electrons' plasma energy is 2.86 eV (2.1 along a, 4.0 along b and 2.1 along c). The plasmon is given for light polarised along b, where the crystal conducts best. That polarisation's ε₁ first rises through zero at 0.99 eV, but with an ε₂ of 6.8 that is too damped to count as a plasmon. The lowest zero that is sharp, or has little loss, is the plasmon at 13.72 eV.", "Up to 8 eV, the mean ε₂ of the transitions between bands has local peaks of 24 at 0.6 eV and 17 at 3.6 eV. For light polarised along b, the ε₂ of the transitions between bands is already over 1 at 0.3 eV, the lowest energy that is looked at, so no onset is given. A clear window, in which it stays under 1 just above the plasmon, is looked for only where the plasmon lies under 5 eV.", "At 633 nm, depending on the polarisation, it reflects 32% along a, 34% along b and 30% along c, a contrast of 4 points.", "Between 0.5 and 5 eV, a small sphere of it in water absorbs with its most prominent peak at 1.16 eV, where its cross-section for each volume is 9.4 μm² per μm³ and ε is −2.5 + 8.4i for the polarisation that absorbs most. By 5 eV that cross-section has risen further, to 57. The sphere's plasmon needs ε₁ near −3.5 and a small ε₂.", "From 3.65 eV to 4.96 eV, ε₁ is negative for one polarisation and positive for another, and that is the widest of several such stretches. But to count as hyperbolic it has to be larger in size than ε₂ in both, and no such range is 0.05 eV wide. Within that stretch it comes nearest at 4.00 eV, where ε is 1.7 + 7.1i along a, −8.1 + 18i along b and 4.6 + 10i along c."]}, "run_times": {"this_property": ["r²SCAN single point with independent-particle optics (16 atoms, 192 k-points, 113 empty bands): 28 min on 4 vCPUs (AMD EPYC)."]}}